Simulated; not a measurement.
{"material": "amorphous Al₀.₆Zr₀.₄O₁.₀₃N₀.₄₄ on GaN", "family": "amorphous insulators on GaN and silicon carbide", "design": {"channel": "GaN", "host": "Al", "guest": "Zr", "share": 0.4, "nitrogen": 0.3}, "what": "one periodic stack of amorphous Al₀.₆Zr₀.₄O₁.₀₃N₀.₄₄ and GaN(0001), with two interfaces", "formula": "Al30Ga120Zr20H18N144O58", "method": "Quenched from the melt with the learned potential PET-MAD, and partly relaxed in r²SCAN with the channel's inner planes held. The barriers use this stack's line-up, HSE06 edges for the channel, and dielectric-dependent PBE0 edges for the vibrating glass. The channel is two mirrored halves, whose backs are capped with hydrogen and face each other across a gap.", "check_against_measurements": {"summary": "Barriers for holes were compared with 18 photoemission values from three groups, mostly of simple oxides on GaN. A change of insulator within one group's values was 0.63 eV off, against 1.03 eV for predicting no change, but among the metal oxides alone it was hardly better than predicting no change. Barriers for electrons failed the same check (1.6 eV off, no better than no change), and oxynitrides, the interface's own dipole and the other properties are unchecked.", "properties": {"barrier for holes": {"bar": "missed, with an error in a change of 0.63 eV, where 0.5 was allowed and predicting no change gives 1.03", "least_change_taken_as_resolved": "0.65 eV"}}, "failed": {"barrier for electrons": "an error in a change of 1.63 eV, against a bar of 0.50 and 1.60 for predicting no change"}}, "known_limit": "Against 12 measured cases on GaN and SiC, ten of this method's conduction edges were within about 0.8 eV, as often high as low. MgO's was about 3 eV too low, and that of an oxide of Al and Ti 1.5 eV too high. So a change in the barrier for electrons between insulators was no better than predicting none.", "caveats": ["By our own rule, a cell is partly crystallised if its cations' strongest Bragg peak is over half a perfect crystal's. Glassy ones have 0.15 to 0.4 of it, and some lie between.", "The hybrid's gaps of these glasses can miss those of real films by about 2 eV either way. Silica's is 9.9 eV against a measured 8.9 (Afanas'ev and Stesmans, 2000), and MgO's barriers on GaN are 2.3 eV for holes and 0.1 for electrons, against a measured 1.2 and 2.8 (Supardan and colleagues, 2019)."], "against_photoemission": "This very pair wasn't compared. In the check's Al₂O₃ on GaN, the insulator's conduction edge over the channel's valence edge is 0.13 eV above the median of 3 series of measurements (whose values span 0.8 eV), and the barrier for holes is within 0.1 eV of the median of 2 series of measurements (whose values span 0.8 eV). In the check's Al₀.₆₄Ti₀.₃₆O₁.₆₈ on GaN, the insulator's conduction edge over the channel's valence edge is 1.55 eV above one group's measured value, and the barrier for holes is 0.66 eV above one group's measured value. Nitrogen moves the valence edge, and this design may miss by another amount.", "quench_ps": 13.8, "partly_crystallised": false, "strongest_bragg_peak_of_the_cations": 0.217, "barriers_ev": {"electrons": 1.062, "holes": 0.657}, "r2scan_gap_at_one_k_point_ev": 2.076, "largest_force_left_ev_angstrom": 0.075, "structure_from_learned_potential": {"lattice_angstrom": [[9.567, 5.524, 0.0], [-9.567, 5.524, 0.0], [0.0, 0.0, 46.428]], "sites_fractional": [["Ga", 0.0056, 0.5035, 0.6033], ["Ga", 0.1749, 0.8399, 0.6017], ["Ga", 0.0069, 0.0061, 0.6047], ["Ga", 0.1742, 0.3396, 0.6041], ["Ga", 0.3421, 0.6712, 0.6043], ["Ga", 0.3365, 0.1708, 0.6038], ["Ga", 0.5068, 0.506, 0.6048], ["Ga", 0.672, 0.8402, 0.6036], ["Ga", 0.5038, 0.0032, 0.6041], ["Ga", 0.6729, 0.3381, 0.6049], ["Ga", 0.8422, 0.6725, 0.6028], ["Ga", 0.8385, 0.1667, 0.6068], ["N", 0.1725, 0.6696, 0.5902], ["N", 0.3389, 0.007, 0.5897], ["N", 0.1712, 0.1716, 0.5899], ["N", 0.3411, 0.5045, 0.59], ["N", 0.5051, 0.8379, 0.5894], ["N", 0.506, 0.3374, 0.5913], ["N", 0.6744, 0.6722, 0.5906], ["N", 0.8401, 0.004, 0.5907], ["N", 0.6731, 0.1714, 0.5918], ["N", 0.8387, 0.503, 0.5901], ["N", 0.0063, 0.8396, 0.5903], ["N", 0.0028, 0.3356, 0.591], ["Ga", 0.1677, 0.6665, 0.5481], ["Ga", 0.3347, 0.0015, 0.5479], ["Ga", 0.1671, 0.1673, 0.5483], ["Ga", 0.3343, 0.5005, 0.5483], ["Ga", 0.5004, 0.8337, 0.5481], ["Ga", 0.5008, 0.334, 0.5488], ["Ga", 0.6672, 0.6674, 0.5484], ["Ga", 0.8342, 0.0008, 0.5487], ["Ga", 0.668, 0.1673, 0.5491], ["Ga", 0.8338, 0.4999, 0.5481], ["Ga", 0.0005, 0.8346, 0.5481], ["Ga", 1.0, 0.3329, 0.5488], ["N", 0.0, 0.5, 0.5346], ["N", 0.1667, 0.8333, 0.5346], ["N", 0.0, 0.0, 0.5346], ["N", 0.1667, 0.3333, 0.5346], ["N", 0.3333, 0.6667, 0.5346], ["N", 0.3333, 0.1667, 0.5346], ["N", 0.5, 0.5, 0.5346], ["N", 0.6667, 0.8333, 0.5346], ["N", 0.5, 0.0, 0.5346], ["N", 0.6667, 0.3333, 0.5346], ["N", 0.8333, 0.6667, 0.5346], ["N", 0.8333, 0.1667, 0.5346], ["Ga", 0.0, 0.5, 0.4924], ["Ga", 0.1667, 0.8333, 0.4924], ["Ga", 0.0, 0.0, 0.4924], ["Ga", 0.1667, 0.3333, 0.4924], ["Ga", 0.3333, 0.6667, 0.4924], ["Ga", 0.3333, 0.1667, 0.4924], ["Ga", 0.5, 0.5, 0.4924], ["Ga", 0.6667, 0.8333, 0.4924], ["Ga", 0.5, 0.0, 0.4924], ["Ga", 0.6667, 0.3333, 0.4924], ["Ga", 0.8333, 0.6667, 0.4924], ["Ga", 0.8333, 0.1667, 0.4924], ["N", 0.1667, 0.6667, 0.4787], ["N", 0.3333, 1.0, 0.4787], ["N", 0.1667, 0.1667, 0.4787], ["N", 0.3333, 0.5, 0.4787], ["N", 0.5, 0.8333, 0.4787], ["N", 0.5, 0.3333, 0.4787], ["N", 0.6667, 0.6667, 0.4787], ["N", 0.8333, 1.0, 0.4787], ["N", 0.6667, 0.1667, 0.4787], ["N", 0.8333, 0.5, 0.4787], ["N", 0.0, 0.8333, 0.4787], ["N", 1.0, 0.3333, 0.4787], ["Ga", 0.1667, 0.6667, 0.4365], ["Ga", 0.3333, 1.0, 0.4365], ["Ga", 0.1667, 0.1667, 0.4365], ["Ga", 0.3333, 0.5, 0.4365], ["Ga", 0.5, 0.8333, 0.4365], ["Ga", 0.5, 0.3333, 0.4365], ["Ga", 0.6667, 0.6667, 0.4365], ["Ga", 0.8333, 1.0, 0.4365], ["Ga", 0.6667, 0.1667, 0.4365], ["Ga", 0.8333, 0.5, 0.4365], ["Ga", 0.0, 0.8333, 0.4365], ["Ga", 1.0, 0.3333, 0.4365], ["N", 0.0, 0.5, 0.4227], ["N", 0.1667, 0.8333, 0.4227], ["N", 0.0, 0.0, 0.4227], ["N", 0.1667, 0.3333, 0.4227], ["N", 0.3333, 0.6667, 0.4227], ["N", 0.3333, 0.1667, 0.4227], ["N", 0.5, 0.5, 0.4227], ["N", 0.6667, 0.8333, 0.4227], ["N", 0.5, 0.0, 0.4227], ["N", 0.6667, 0.3333, 0.4227], ["N", 0.8333, 0.6667, 0.4227], ["N", 0.8333, 0.1667, 0.4227], ["Ga", 0.0, 0.5, 0.3806], ["Ga", 0.1667, 0.8333, 0.3806], ["Ga", 0.0, 0.0, 0.3806], ["Ga", 0.1667, 0.3333, 0.3806], ["Ga", 0.3333, 0.6667, 0.3806], ["Ga", 0.3333, 0.1667, 0.3806], ["Ga", 0.5, 0.5, 0.3806], ["Ga", 0.6667, 0.8333, 0.3806], ["Ga", 0.5, 0.0, 0.3806], ["Ga", 0.6667, 0.3333, 0.3806], ["Ga", 0.8333, 0.6667, 0.3806], ["Ga", 0.8333, 0.1667, 0.3806], ["N", 0.1667, 0.6667, 0.3668], ["N", 0.3333, 1.0, 0.3668], ["N", 0.1667, 0.1667, 0.3668], ["N", 0.3333, 0.5, 0.3668], ["N", 0.5, 0.8333, 0.3668], ["N", 0.5, 0.3333, 0.3668], ["N", 0.6667, 0.6667, 0.3668], ["N", 0.8333, 1.0, 0.3668], ["N", 0.6667, 0.1667, 0.3668], ["N", 0.8333, 0.5, 0.3668], ["N", 0.0, 0.8333, 0.3668], ["N", 1.0, 0.3333, 0.3668], ["H", 0.3333, 1.0, 0.3448], ["H", 0.1667, 0.1667, 0.3448], ["H", 0.3333, 0.5, 0.3448], ["H", 0.5, 0.8333, 0.3448], ["H", 0.6667, 0.6667, 0.3448], ["H", 0.6667, 0.1667, 0.3448], ["H", 0.8333, 0.5, 0.3448], ["H", 0.0, 0.8333, 0.3448], ["H", 1.0, 0.3333, 0.3448], ["Ga", 0.9982, 0.4985, 0.9994], ["Ga", 0.1675, 0.8325, 0.001], ["Ga", 0.0006, 0.0067, 0.0026], ["Ga", 0.1702, 0.3327, 0.9998], ["Ga", 0.3317, 0.661, 0.9979], ["Ga", 0.33, 0.1626, 0.9965], ["Ga", 0.5022, 0.5049, 0.0006], ["Ga", 0.6691, 0.8391, 0.9974], ["Ga", 0.4991, 0.0022, 0.0007], ["Ga", 0.664, 0.3331, 0.0006], ["Ga", 0.8353, 0.6712, 0.9989], ["Ga", 0.8332, 0.1679, 0.0045], ["N", 0.1663, 0.6644, 0.0133], ["N", 0.333, 0.0002, 0.0137], ["N", 0.171, 0.1689, 0.0145], ["N", 0.3322, 0.5001, 0.0144], ["N", 0.4983, 0.8315, 0.0114], ["N", 0.4957, 0.332, 0.0126], ["N", 0.6702, 0.6738, 0.0131], ["N", 0.8302, 0.999, 0.0154], ["N", 0.6646, 0.1685, 0.0152], ["N", 0.8327, 0.5015, 0.0134], ["N", 0.0024, 0.8368, 0.0137], ["N", 0.0035, 0.3361, 0.0143], ["Ga", 0.1671, 0.666, 0.0555], ["Ga", 0.3333, 0.0008, 0.0557], ["Ga", 0.1684, 0.1676, 0.056], ["Ga", 0.3329, 0.5002, 0.0559], ["Ga", 0.5, 0.8324, 0.0549], ["Ga", 0.4985, 0.3326, 0.0552], ["Ga", 0.6676, 0.6683, 0.0553], ["Ga", 0.8323, 0.9986, 0.0568], ["Ga", 0.6659, 0.1671, 0.0567], ["Ga", 0.8335, 0.5004, 0.0556], ["Ga", 0.0001, 0.8333, 0.0559], ["Ga", 0.0018, 0.3347, 0.0562], ["N", 0.0, 0.5, 0.0697], ["N", 0.1667, 0.8333, 0.0697], ["N", 0.0, 0.0, 0.0697], ["N", 0.1667, 0.3333, 0.0697], ["N", 0.3333, 0.6667, 0.0697], ["N", 0.3333, 0.1667, 0.0697], ["N", 0.5, 0.5, 0.0697], ["N", 0.6667, 0.8333, 0.0697], ["N", 0.5, 0.0, 0.0697], ["N", 0.6667, 0.3333, 0.0697], ["N", 0.8333, 0.6667, 0.0697], ["N", 0.8333, 0.1667, 0.0697], ["Ga", 0.0, 0.5, 0.1119], ["Ga", 0.1667, 0.8333, 0.1119], ["Ga", 0.0, 0.0, 0.1119], ["Ga", 0.1667, 0.3333, 0.1119], ["Ga", 0.3333, 0.6667, 0.1119], ["Ga", 0.3333, 0.1667, 0.1119], ["Ga", 0.5, 0.5, 0.1119], ["Ga", 0.6667, 0.8333, 0.1119], ["Ga", 0.5, 0.0, 0.1119], ["Ga", 0.6667, 0.3333, 0.1119], ["Ga", 0.8333, 0.6667, 0.1119], ["Ga", 0.8333, 0.1667, 0.1119], ["N", 0.1667, 0.6667, 0.1257], ["N", 0.3333, 1.0, 0.1257], ["N", 0.1667, 0.1667, 0.1257], ["N", 0.3333, 0.5, 0.1257], ["N", 0.5, 0.8333, 0.1257], ["N", 0.5, 0.3333, 0.1257], ["N", 0.6667, 0.6667, 0.1257], ["N", 0.8333, 1.0, 0.1257], ["N", 0.6667, 0.1667, 0.1257], ["N", 0.8333, 0.5, 0.1257], ["N", 0.0, 0.8333, 0.1257], ["N", 1.0, 0.3333, 0.1257], ["Ga", 0.1667, 0.6667, 0.1678], ["Ga", 0.3333, 1.0, 0.1678], ["Ga", 0.1667, 0.1667, 0.1678], ["Ga", 0.3333, 0.5, 0.1678], ["Ga", 0.5, 0.8333, 0.1678], ["Ga", 0.5, 0.3333, 0.1678], ["Ga", 0.6667, 0.6667, 0.1678], ["Ga", 0.8333, 1.0, 0.1678], ["Ga", 0.6667, 0.1667, 0.1678], ["Ga", 0.8333, 0.5, 0.1678], ["Ga", 0.0, 0.8333, 0.1678], ["Ga", 1.0, 0.3333, 0.1678], ["N", 0.0, 0.5, 0.1816], ["N", 0.1667, 0.8333, 0.1816], ["N", 0.0, 0.0, 0.1816], ["N", 0.1667, 0.3333, 0.1816], ["N", 0.3333, 0.6667, 0.1816], ["N", 0.3333, 0.1667, 0.1816], ["N", 0.5, 0.5, 0.1816], ["N", 0.6667, 0.8333, 0.1816], ["N", 0.5, 0.0, 0.1816], ["N", 0.6667, 0.3333, 0.1816], ["N", 0.8333, 0.6667, 0.1816], ["N", 0.8333, 0.1667, 0.1816], ["Ga", 0.0, 0.5, 0.2238], ["Ga", 0.1667, 0.8333, 0.2238], ["Ga", 0.0, 0.0, 0.2238], ["Ga", 0.1667, 0.3333, 0.2238], ["Ga", 0.3333, 0.6667, 0.2238], ["Ga", 0.3333, 0.1667, 0.2238], ["Ga", 0.5, 0.5, 0.2238], ["Ga", 0.6667, 0.8333, 0.2238], ["Ga", 0.5, 0.0, 0.2238], ["Ga", 0.6667, 0.3333, 0.2238], ["Ga", 0.8333, 0.6667, 0.2238], ["Ga", 0.8333, 0.1667, 0.2238], ["N", 0.1667, 0.6667, 0.2375], ["N", 0.3333, 1.0, 0.2375], ["N", 0.1667, 0.1667, 0.2375], ["N", 0.3333, 0.5, 0.2375], ["N", 0.5, 0.8333, 0.2375], ["N", 0.5, 0.3333, 0.2375], ["N", 0.6667, 0.6667, 0.2375], ["N", 0.8333, 1.0, 0.2375], ["N", 0.6667, 0.1667, 0.2375], ["N", 0.8333, 0.5, 0.2375], ["N", 0.0, 0.8333, 0.2375], ["N", 1.0, 0.3333, 0.2375], ["H", 0.3333, 1.0, 0.2595], ["H", 0.1667, 0.1667, 0.2595], ["H", 0.3333, 0.5, 0.2595], ["H", 0.5, 0.8333, 0.2595], ["H", 0.6667, 0.6667, 0.2595], ["H", 0.6667, 0.1667, 0.2595], ["H", 0.8333, 0.5, 0.2595], ["H", 0.0, 0.8333, 0.2595], ["H", 1.0, 0.3333, 0.2595], ["N", 0.5611, 0.6202, 0.7456], ["O", 0.0874, 0.3485, 0.7979], ["N", 0.4575, 0.3027, 0.7032], ["O", 0.5308, 0.0343, 0.9613], ["Al", 0.1571, 0.6531, 0.9449], ["O", 0.8888, 0.4673, 0.7061], ["O", 0.2513, 0.502, 0.8968], ["O", 0.0282, 0.6015, 0.8398], ["N", 0.173, 0.2746, 0.7474], ["O", 0.5062, 0.5148, 0.8601], ["O", 0.2101, 0.241, 0.9066], ["Zr", 0.181, 0.6246, 0.8724], ["Al", 0.1182, 0.7569, 0.82], ["O", 0.7784, 0.5903, 0.8552], ["Al", 0.4328, 0.6305, 0.7206], ["N", 0.8406, 0.995, 0.703], ["Al", 0.8262, 0.5032, 0.9476], ["Zr", 0.8258, 0.3128, 0.6702], ["O", 0.5629, 0.746, 0.6945], ["Al", 0.8436, 0.5017, 0.8375], ["O", 0.2346, 0.7227, 0.798], ["Al", 0.6928, 0.5277, 0.6578], ["Zr", 0.6782, 0.9807, 0.6782], ["N", 0.4934, 0.2598, 0.8214], ["Al", 0.2203, 0.9531, 0.9369], ["O", 0.4285, 0.0774, 0.7451], ["O", 0.4893, 0.5402, 0.9629], ["O", 0.0115, 0.3203, 0.6906], ["O", 0.3573, 0.6708, 0.8455], ["O", 0.9562, 0.1913, 0.8416], ["O", 0.8227, 0.6397, 0.746], ["O", 0.7883, 0.4727, 0.9098], ["O", 0.2785, 0.0936, 0.8587], ["O", 0.9503, 0.2526, 0.9136], ["N", 0.8449, 0.673, 0.9579], ["O", 0.1921, 0.7024, 0.6837], ["O", 0.543, 0.2598, 0.8841], ["Al", 0.687, 0.0447, 0.9464], ["Zr", 0.8657, 0.2715, 0.8121], ["Zr", 0.4224, 0.8707, 0.8211], ["O", 0.239, 0.8296, 0.851], ["Al", 0.1774, 0.8232, 0.7068], ["O", 0.861, 0.659, 0.6434], ["O", 0.6937, 0.3503, 0.7503], ["Al", 0.9908, 0.316, 0.9496], ["N", 0.3072, 0.5961, 0.7522], ["N", 0.848, 0.1584, 0.6478], ["O", 0.4564, 0.9085, 0.6927], ["N", 0.3535, 0.6768, 0.6453], ["Al", 0.3342, 0.9824, 0.8729], ["Zr", 0.7456, 0.835, 0.7333], ["N", 0.1586, 0.3174, 0.958], ["O", 0.6681, 0.3477, 0.9599], ["N", 0.0079, 0.7877, 0.7961], ["O", 0.4931, 0.0217, 0.8538], ["Zr", 0.3804, 0.3071, 0.8761], ["Al", 0.867, 0.613, 0.7113], ["Al", 0.4728, 0.6585, 0.7756], ["Al", 0.6964, 0.9699, 0.779], ["Al", 0.3057, 0.1173, 0.8207], ["Al", 0.1767, 0.047, 0.6666], ["Al", 0.2739, 0.9492, 0.764], ["N", 0.3075, 0.1299, 0.9556], ["O", 0.4409, 0.3074, 0.7623], ["O", 0.8945, 0.2597, 0.7517], ["Al", 0.1102, 0.2337, 0.8214], ["O", 0.0308, 0.0272, 0.6448], ["N", 0.9895, 0.4883, 0.9562], ["N", 0.2441, 0.338, 0.8479], ["O", 0.3229, 0.1751, 0.6442], ["O", 0.7536, 0.7603, 0.9032], ["Al", 0.5795, 0.2105, 0.8491], ["O", 0.1683, 0.7033, 0.9087], ["O", 0.0734, 0.9551, 0.9224], ["N", 0.7717, 0.3114, 0.8482], ["N", 0.3496, 0.9979, 0.7997], ["N", 0.2627, 0.9997, 0.6944], ["Al", 0.1874, 0.6538, 0.7626], ["Al", 0.3806, 0.5224, 0.8375], ["Al", 0.5178, 0.6803, 0.6583], ["O", 0.0032, 0.5489, 0.759], ["O", 0.8228, 0.4638, 0.8002], ["O", 0.0126, 0.5225, 0.6457], ["Al", 0.9056, 0.6202, 0.7777], ["O", 0.7071, 0.5615, 0.6951], ["Zr", 0.9849, 0.1837, 0.7257], ["O", 0.613, 0.8944, 0.7457], ["O", 0.1818, 0.8128, 0.9607], ["N", 0.5294, 0.5228, 0.6464], ["O", 0.8348, 0.1806, 0.9648], ["Zr", 0.1812, 0.5074, 0.6689], ["O", 0.2148, 0.7996, 0.7422], ["O", 0.4802, 0.4277, 0.9119], ["O", 0.7032, 0.8937, 0.9568], ["O", 0.5482, 0.8138, 0.798], ["O", 0.6579, 0.8375, 0.6435], ["N", 0.1753, 0.3482, 0.6446], ["Zr", 0.2712, 0.1797, 0.7299], ["Zr", 0.5469, 0.2105, 0.7828], ["Zr", 0.8105, 0.3128, 0.8931], ["N", 0.6696, 0.1388, 0.9147], ["Zr", 0.8668, 0.8461, 0.9386], ["O", 0.0149, 0.4306, 0.8749], ["Al", 0.2307, 0.4189, 0.7724], ["O", 0.4844, 0.9878, 0.6429], ["N", 0.1554, 0.1771, 0.6909], ["Al", 0.0242, 0.1811, 0.6625], ["Zr", 0.0945, 0.3045, 0.8811], ["O", 0.9936, 0.0302, 0.9634], ["N", 0.6811, 0.1148, 0.7966], ["Zr", 0.4813, 0.0999, 0.7025], ["O", 0.1765, 0.8374, 0.6421], ["Al", 0.3473, 0.836, 0.6603], ["Al", 0.0187, 0.9532, 0.7832], ["Zr", 0.5246, 0.183, 0.9314], ["Zr", 0.6738, 0.5704, 0.8895], ["N", 0.861, 0.9587, 0.7695], ["Al", 0.0297, 0.6892, 0.6585], ["O", 0.6976, 0.3731, 0.6459], ["O", 0.2964, 0.6288, 0.9571], ["Zr", 0.353, 0.3428, 0.67], ["O", 0.15, 0.9997, 0.755], ["N", 0.6894, 0.1655, 0.6949], ["O", 0.3797, 0.5118, 0.799], ["O", 0.3502, 0.0003, 0.9099], ["Al", 0.8667, 0.3918, 0.7411], ["O", 0.1395, 0.0996, 0.808], ["Al", 0.1506, 0.1444, 0.9423], ["O", 0.334, 0.5036, 0.6935], ["Zr", 0.3382, 0.472, 0.9359], ["Zr", 0.585, 0.4485, 0.7352], ["O", 0.0015, 0.7514, 0.6935]]}, "structure_after_r2scan": {"lattice_angstrom": [[9.567, 5.524, 0.0], [-9.567, 5.524, 0.0], [0.0, 0.0, 46.428]], "sites_fractional": [["Ga", 0.0022, 0.5002, 0.6034], ["Ga", 0.1717, 0.8362, 0.6019], ["Ga", 0.0041, 0.0029, 0.6047], ["Ga", 0.1708, 0.3364, 0.6044], ["Ga", 0.3388, 0.6678, 0.6046], ["Ga", 0.333, 0.1672, 0.6041], ["Ga", 0.503, 0.5022, 0.605], ["Ga", 0.6687, 0.8365, 0.6039], ["Ga", 0.5005, 0.9994, 0.6044], ["Ga", 0.6697, 0.335, 0.6047], ["Ga", 0.8389, 0.6693, 0.603], ["Ga", 0.8352, 0.1633, 0.6071], ["N", 0.1695, 0.6664, 0.5903], ["N", 0.3358, 0.0037, 0.5899], ["N", 0.1685, 0.1687, 0.5899], ["N", 0.338, 0.5015, 0.59], ["N", 0.5025, 0.8348, 0.5895], ["N", 0.5026, 0.3341, 0.5914], ["N", 0.6714, 0.669, 0.5907], ["N", 0.8369, 0.0006, 0.5909], ["N", 0.6699, 0.1683, 0.592], ["N", 0.836, 0.5005, 0.5901], ["N", 0.0034, 0.8363, 0.5904], ["N", 0.9997, 0.3327, 0.591], ["Ga", 0.1674, 0.6661, 0.5482], ["Ga", 0.3343, 0.0012, 0.5481], ["Ga", 0.1669, 0.1671, 0.5484], ["Ga", 0.3339, 0.5002, 0.5485], ["Ga", 0.5001, 0.8334, 0.5482], ["Ga", 0.5003, 0.3336, 0.5488], ["Ga", 0.6669, 0.6671, 0.5486], ["Ga", 0.8338, 0.0004, 0.5488], ["Ga", 0.6676, 0.1668, 0.5493], ["Ga", 0.8336, 0.4997, 0.5482], ["Ga", 0.0002, 0.8343, 0.5482], ["Ga", 0.9996, 0.3326, 0.5489], ["N", 0.0, 0.5, 0.5346], ["N", 0.1667, 0.8333, 0.5346], ["N", 0.0, 0.0, 0.5346], ["N", 0.1667, 0.3333, 0.5346], ["N", 0.3333, 0.6667, 0.5346], ["N", 0.3333, 0.1667, 0.5346], ["N", 0.5, 0.5, 0.5346], ["N", 0.6667, 0.8333, 0.5346], ["N", 0.5, 0.0, 0.5346], ["N", 0.6667, 0.3333, 0.5346], ["N", 0.8333, 0.6667, 0.5346], ["N", 0.8333, 0.1667, 0.5346], ["Ga", 0.0, 0.5, 0.4924], ["Ga", 0.1667, 0.8333, 0.4924], ["Ga", 0.0, 0.0, 0.4924], ["Ga", 0.1667, 0.3333, 0.4924], ["Ga", 0.3333, 0.6667, 0.4924], ["Ga", 0.3333, 0.1667, 0.4924], ["Ga", 0.5, 0.5, 0.4924], ["Ga", 0.6667, 0.8333, 0.4924], ["Ga", 0.5, 0.0, 0.4924], ["Ga", 0.6667, 0.3333, 0.4924], ["Ga", 0.8333, 0.6667, 0.4924], ["Ga", 0.8333, 0.1667, 0.4924], ["N", 0.1667, 0.6667, 0.4787], ["N", 0.3333, 1.0, 0.4787], ["N", 0.1667, 0.1667, 0.4787], ["N", 0.3333, 0.5, 0.4787], ["N", 0.5, 0.8333, 0.4787], ["N", 0.5, 0.3333, 0.4787], ["N", 0.6667, 0.6667, 0.4787], ["N", 0.8333, 1.0, 0.4787], ["N", 0.6667, 0.1667, 0.4787], ["N", 0.8333, 0.5, 0.4787], ["N", 0.0, 0.8333, 0.4787], ["N", 1.0, 0.3333, 0.4787], ["Ga", 0.1667, 0.6667, 0.4365], ["Ga", 0.3333, 1.0, 0.4365], ["Ga", 0.1667, 0.1667, 0.4365], ["Ga", 0.3333, 0.5, 0.4365], ["Ga", 0.5, 0.8333, 0.4365], ["Ga", 0.5, 0.3333, 0.4365], ["Ga", 0.6667, 0.6667, 0.4365], ["Ga", 0.8333, 1.0, 0.4365], ["Ga", 0.6667, 0.1667, 0.4365], ["Ga", 0.8333, 0.5, 0.4365], ["Ga", 0.0, 0.8333, 0.4365], ["Ga", 1.0, 0.3333, 0.4365], ["N", 0.0, 0.5, 0.4227], ["N", 0.1667, 0.8333, 0.4227], ["N", 0.0, 0.0, 0.4227], ["N", 0.1667, 0.3333, 0.4227], ["N", 0.3333, 0.6667, 0.4227], ["N", 0.3333, 0.1667, 0.4227], ["N", 0.5, 0.5, 0.4227], ["N", 0.6667, 0.8333, 0.4227], ["N", 0.5, 0.0, 0.4227], ["N", 0.6667, 0.3333, 0.4227], ["N", 0.8333, 0.6667, 0.4227], ["N", 0.8333, 0.1667, 0.4227], ["Ga", 0.0, 0.5, 0.3806], ["Ga", 0.1667, 0.8333, 0.3806], ["Ga", 0.0, 0.0, 0.3806], ["Ga", 0.1667, 0.3333, 0.3806], ["Ga", 0.3333, 0.6667, 0.3806], ["Ga", 0.3333, 0.1667, 0.3806], ["Ga", 0.5, 0.5, 0.3806], ["Ga", 0.6667, 0.8333, 0.3806], ["Ga", 0.5, 0.0, 0.3806], ["Ga", 0.6667, 0.3333, 0.3806], ["Ga", 0.8333, 0.6667, 0.3806], ["Ga", 0.8333, 0.1667, 0.3806], ["N", 0.1667, 0.6667, 0.3668], ["N", 0.3333, 1.0, 0.3668], ["N", 0.1667, 0.1667, 0.3668], ["N", 0.3333, 0.5, 0.3668], ["N", 0.5, 0.8333, 0.3668], ["N", 0.5, 0.3333, 0.3668], ["N", 0.6667, 0.6667, 0.3668], ["N", 0.8333, 1.0, 0.3668], ["N", 0.6667, 0.1667, 0.3668], ["N", 0.8333, 0.5, 0.3668], ["N", 0.0, 0.8333, 0.3668], ["N", 1.0, 0.3333, 0.3668], ["H", 0.3333, 1.0, 0.3448], ["H", 0.1667, 0.1667, 0.3448], ["H", 0.3333, 0.5, 0.3448], ["H", 0.5, 0.8333, 0.3448], ["H", 0.6667, 0.6667, 0.3448], ["H", 0.6667, 0.1667, 0.3448], ["H", 0.8333, 0.5, 0.3448], ["H", 0.0, 0.8333, 0.3448], ["H", 1.0, 0.3333, 0.3448], ["Ga", 0.9952, 0.4956, 0.9994], ["Ga", 0.1654, 0.8301, 0.0011], ["Ga", 0.9976, 0.004, 0.0025], ["Ga", 0.1672, 0.3299, 0.9996], ["Ga", 0.3286, 0.6584, 0.9979], ["Ga", 0.3267, 0.1591, 0.9965], ["Ga", 0.4993, 0.5025, 0.0005], ["Ga", 0.6663, 0.8372, 0.9976], ["Ga", 0.4965, 0.0001, 0.0008], ["Ga", 0.6607, 0.3304, 0.0008], ["Ga", 0.833, 0.6685, 0.999], ["Ga", 0.8302, 0.1655, 0.0046], ["N", 0.1638, 0.6618, 0.0133], ["N", 0.3306, 0.9978, 0.0139], ["N", 0.1682, 0.1664, 0.0144], ["N", 0.3297, 0.4979, 0.0143], ["N", 0.4956, 0.8292, 0.0116], ["N", 0.4931, 0.3299, 0.0126], ["N", 0.6677, 0.6718, 0.0131], ["N", 0.8278, 0.997, 0.0155], ["N", 0.6622, 0.1665, 0.0154], ["N", 0.8303, 0.4989, 0.0135], ["N", 0.0003, 0.8347, 0.0136], ["N", 0.001, 0.3337, 0.0143], ["Ga", 0.1667, 0.6657, 0.0555], ["Ga", 0.333, 0.0006, 0.0557], ["Ga", 0.1681, 0.1674, 0.0559], ["Ga", 0.3325, 0.4998, 0.0558], ["Ga", 0.4995, 0.8321, 0.0549], ["Ga", 0.4981, 0.3323, 0.0551], ["Ga", 0.6672, 0.668, 0.0553], ["Ga", 0.8321, 0.9985, 0.0568], ["Ga", 0.6655, 0.167, 0.0568], ["Ga", 0.8332, 0.5001, 0.0556], ["Ga", 0.9999, 0.8331, 0.0558], ["Ga", 0.0016, 0.3345, 0.0562], ["N", 0.0, 0.5, 0.0697], ["N", 0.1667, 0.8333, 0.0697], ["N", 0.0, 0.0, 0.0697], ["N", 0.1667, 0.3333, 0.0697], ["N", 0.3333, 0.6667, 0.0697], ["N", 0.3333, 0.1667, 0.0697], ["N", 0.5, 0.5, 0.0697], ["N", 0.6667, 0.8333, 0.0697], ["N", 0.5, 0.0, 0.0697], ["N", 0.6667, 0.3333, 0.0697], ["N", 0.8333, 0.6667, 0.0697], ["N", 0.8333, 0.1667, 0.0697], ["Ga", 0.0, 0.5, 0.1119], ["Ga", 0.1667, 0.8333, 0.1119], ["Ga", 0.0, 0.0, 0.1119], ["Ga", 0.1667, 0.3333, 0.1119], ["Ga", 0.3333, 0.6667, 0.1119], ["Ga", 0.3333, 0.1667, 0.1119], ["Ga", 0.5, 0.5, 0.1119], ["Ga", 0.6667, 0.8333, 0.1119], ["Ga", 0.5, 0.0, 0.1119], ["Ga", 0.6667, 0.3333, 0.1119], ["Ga", 0.8333, 0.6667, 0.1119], ["Ga", 0.8333, 0.1667, 0.1119], ["N", 0.1667, 0.6667, 0.1257], ["N", 0.3333, 1.0, 0.1257], ["N", 0.1667, 0.1667, 0.1257], ["N", 0.3333, 0.5, 0.1257], ["N", 0.5, 0.8333, 0.1257], ["N", 0.5, 0.3333, 0.1257], ["N", 0.6667, 0.6667, 0.1257], ["N", 0.8333, 1.0, 0.1257], ["N", 0.6667, 0.1667, 0.1257], ["N", 0.8333, 0.5, 0.1257], ["N", 0.0, 0.8333, 0.1257], ["N", 1.0, 0.3333, 0.1257], ["Ga", 0.1667, 0.6667, 0.1678], ["Ga", 0.3333, 1.0, 0.1678], ["Ga", 0.1667, 0.1667, 0.1678], ["Ga", 0.3333, 0.5, 0.1678], ["Ga", 0.5, 0.8333, 0.1678], ["Ga", 0.5, 0.3333, 0.1678], ["Ga", 0.6667, 0.6667, 0.1678], ["Ga", 0.8333, 1.0, 0.1678], ["Ga", 0.6667, 0.1667, 0.1678], ["Ga", 0.8333, 0.5, 0.1678], ["Ga", 0.0, 0.8333, 0.1678], ["Ga", 1.0, 0.3333, 0.1678], ["N", 0.0, 0.5, 0.1816], ["N", 0.1667, 0.8333, 0.1816], ["N", 0.0, 0.0, 0.1816], ["N", 0.1667, 0.3333, 0.1816], ["N", 0.3333, 0.6667, 0.1816], ["N", 0.3333, 0.1667, 0.1816], ["N", 0.5, 0.5, 0.1816], ["N", 0.6667, 0.8333, 0.1816], ["N", 0.5, 0.0, 0.1816], ["N", 0.6667, 0.3333, 0.1816], ["N", 0.8333, 0.6667, 0.1816], ["N", 0.8333, 0.1667, 0.1816], ["Ga", 0.0, 0.5, 0.2238], ["Ga", 0.1667, 0.8333, 0.2238], ["Ga", 0.0, 0.0, 0.2238], ["Ga", 0.1667, 0.3333, 0.2238], ["Ga", 0.3333, 0.6667, 0.2238], ["Ga", 0.3333, 0.1667, 0.2238], ["Ga", 0.5, 0.5, 0.2238], ["Ga", 0.6667, 0.8333, 0.2238], ["Ga", 0.5, 0.0, 0.2238], ["Ga", 0.6667, 0.3333, 0.2238], ["Ga", 0.8333, 0.6667, 0.2238], ["Ga", 0.8333, 0.1667, 0.2238], ["N", 0.1667, 0.6667, 0.2375], ["N", 0.3333, 1.0, 0.2375], ["N", 0.1667, 0.1667, 0.2375], ["N", 0.3333, 0.5, 0.2375], ["N", 0.5, 0.8333, 0.2375], ["N", 0.5, 0.3333, 0.2375], ["N", 0.6667, 0.6667, 0.2375], ["N", 0.8333, 1.0, 0.2375], ["N", 0.6667, 0.1667, 0.2375], ["N", 0.8333, 0.5, 0.2375], ["N", 0.0, 0.8333, 0.2375], ["N", 1.0, 0.3333, 0.2375], ["H", 0.3333, 1.0, 0.2595], ["H", 0.1667, 0.1667, 0.2595], ["H", 0.3333, 0.5, 0.2595], ["H", 0.5, 0.8333, 0.2595], ["H", 0.6667, 0.6667, 0.2595], ["H", 0.6667, 0.1667, 0.2595], ["H", 0.8333, 0.5, 0.2595], ["H", 0.0, 0.8333, 0.2595], ["H", 1.0, 0.3333, 0.2595], ["N", 0.5525, 0.6113, 0.746], ["O", 0.0768, 0.3368, 0.798], ["N", 0.4464, 0.2914, 0.7038], ["O", 0.526, 0.0314, 0.9616], ["Al", 0.1523, 0.6475, 0.9448], ["O", 0.8786, 0.4556, 0.7065], ["O", 0.243, 0.4923, 0.8972], ["O", 0.0208, 0.593, 0.8404], ["N", 0.1609, 0.2624, 0.7476], ["O", 0.4945, 0.5031, 0.8606], ["O", 0.1981, 0.2292, 0.9065], ["Zr", 0.1736, 0.6163, 0.8726], ["Al", 0.1105, 0.7476, 0.8201], ["O", 0.768, 0.5763, 0.8553], ["Al", 0.4242, 0.6205, 0.7209], ["N", 0.8322, 0.9879, 0.7034], ["Al", 0.8198, 0.4968, 0.9475], ["Zr", 0.8161, 0.3042, 0.6703], ["O", 0.5558, 0.7374, 0.695], ["Al", 0.8372, 0.491, 0.8375], ["O", 0.2261, 0.7119, 0.7983], ["Al", 0.6858, 0.5208, 0.6579], ["Zr", 0.6702, 0.9722, 0.6782], ["N", 0.4814, 0.2479, 0.8214], ["Al", 0.2146, 0.9456, 0.9368], ["O", 0.4129, 0.0647, 0.7458], ["O", 0.4832, 0.5308, 0.9627], ["O", 0.0028, 0.3132, 0.6909], ["O", 0.3487, 0.6597, 0.8459], ["O", 0.9462, 0.1837, 0.842], ["O", 0.8116, 0.6254, 0.7464], ["O", 0.7791, 0.463, 0.9101], ["O", 0.269, 0.0828, 0.8592], ["O", 0.9396, 0.2411, 0.9138], ["N", 0.8397, 0.6672, 0.9581], ["O", 0.1848, 0.6943, 0.684], ["O", 0.5365, 0.2525, 0.8839], ["Al", 0.6809, 0.0401, 0.9465], ["Zr", 0.8541, 0.26, 0.8111], ["Zr", 0.4139, 0.8607, 0.8212], ["O", 0.231, 0.8193, 0.8514], ["Al", 0.1676, 0.813, 0.7071], ["O", 0.8546, 0.6525, 0.6436], ["O", 0.6818, 0.3365, 0.7507], ["Al", 0.9841, 0.3092, 0.9492], ["N", 0.2979, 0.584, 0.7524], ["N", 0.8414, 0.1512, 0.6481], ["O", 0.4492, 0.9001, 0.6928], ["N", 0.3462, 0.669, 0.6456], ["Al", 0.3259, 0.972, 0.8731], ["Zr", 0.7349, 0.828, 0.7338], ["N", 0.1525, 0.311, 0.958], ["O", 0.6626, 0.3427, 0.9603], ["N", 0.9987, 0.7761, 0.7962], ["O", 0.4843, 0.0128, 0.8539], ["Zr", 0.3692, 0.2952, 0.8761], ["Al", 0.8568, 0.6014, 0.7116], ["Al", 0.4617, 0.6452, 0.7761], ["Al", 0.6845, 0.9582, 0.7795], ["Al", 0.2934, 0.1053, 0.8211], ["Al", 0.1694, 0.0402, 0.6669], ["Al", 0.2571, 0.9356, 0.7648], ["N", 0.3016, 0.1232, 0.9557], ["O", 0.4302, 0.2977, 0.7626], ["O", 0.8831, 0.2488, 0.7523], ["Al", 0.098, 0.2219, 0.8216], ["O", 0.0254, 0.0214, 0.6447], ["N", 0.9842, 0.4827, 0.9563], ["N", 0.233, 0.3271, 0.848], ["O", 0.316, 0.1684, 0.6443], ["O", 0.7452, 0.7485, 0.9035], ["Al", 0.5704, 0.2011, 0.8488], ["O", 0.1625, 0.6973, 0.9088], ["O", 0.0668, 0.9461, 0.9225], ["N", 0.7629, 0.3007, 0.8482], ["N", 0.3356, 0.9853, 0.8002], ["N", 0.2534, 0.9896, 0.6946], ["Al", 0.1787, 0.6431, 0.7628], ["Al", 0.3696, 0.5106, 0.8377], ["Al", 0.5101, 0.6724, 0.6588], ["O", 0.9947, 0.538, 0.7589], ["O", 0.8184, 0.4521, 0.8004], ["O", 0.006, 0.5158, 0.6457], ["Al", 0.8975, 0.6087, 0.7778], ["O", 0.6973, 0.5486, 0.6952], ["Zr", 0.9752, 0.1766, 0.7256], ["O", 0.6052, 0.89, 0.7457], ["O", 0.1779, 0.8073, 0.9609], ["N", 0.522, 0.5153, 0.6466], ["O", 0.8289, 0.176, 0.9651], ["Zr", 0.1731, 0.4996, 0.6694], ["O", 0.2042, 0.7887, 0.7426], ["O", 0.4701, 0.4126, 0.9123], ["O", 0.6976, 0.8886, 0.957], ["O", 0.5366, 0.802, 0.7979], ["O", 0.6496, 0.8295, 0.6436], ["N", 0.1683, 0.3423, 0.6448], ["Zr", 0.2595, 0.1683, 0.7303], ["Zr", 0.5317, 0.1949, 0.7829], ["Zr", 0.8014, 0.3042, 0.8928], ["N", 0.6608, 0.1317, 0.9149], ["Zr", 0.8597, 0.8379, 0.9383], ["O", 0.0065, 0.4232, 0.876], ["Al", 0.2198, 0.4067, 0.7725], ["O", 0.4778, 0.9787, 0.6429], ["N", 0.1475, 0.1694, 0.691], ["Al", 0.0179, 0.1744, 0.6626], ["Zr", 0.0837, 0.2944, 0.881], ["O", 0.9874, 0.0234, 0.9634], ["N", 0.6672, 0.1014, 0.7974], ["Zr", 0.4709, 0.0886, 0.7035], ["O", 0.1703, 0.8286, 0.6422], ["Al", 0.3396, 0.8283, 0.6605], ["Al", 0.0051, 0.9403, 0.7838], ["Zr", 0.5172, 0.1789, 0.931], ["Zr", 0.6634, 0.5584, 0.8892], ["N", 0.8471, 0.9454, 0.7707], ["Al", 0.0227, 0.6818, 0.6587], ["O", 0.6911, 0.367, 0.6457], ["O", 0.2903, 0.6219, 0.9575], ["Zr", 0.3463, 0.3348, 0.6705], ["O", 0.1355, 0.9881, 0.7553], ["N", 0.6783, 0.1568, 0.6944], ["O", 0.3687, 0.4986, 0.7993], ["O", 0.3445, 0.9941, 0.9101], ["Al", 0.8555, 0.3808, 0.7415], ["O", 0.1268, 0.0871, 0.8087], ["Al", 0.1431, 0.1361, 0.9421], ["O", 0.3267, 0.4955, 0.6936], ["Zr", 0.3314, 0.4647, 0.9357], ["Zr", 0.5751, 0.4381, 0.736], ["O", 0.9918, 0.7396, 0.6939]]}, "definitions": "The barrier for holes is the channel's valence edge less the insulator's, and that for electrons is the insulator's conduction edge less the channel's. By our own rule, the glass's valence edge passes over one filled level for every 20 anions, which in oxides usually puts it 0.2 to 0.7 eV under the highest, and with nitrogen can put it further. Its conduction edge passes over up to as many empty levels that are spread over fewer than ten atoms.", "run_times": ["r²SCAN and HSE06 on the channel's crystal (4 atoms): 11 s on 16 vCPUs (Intel Xeon).", "melt, quench and vibrations of the glass with PET-MAD, 6 runs (119 atoms): 1,091 to 1,161 s each on 4 vCPUs (Intel Xeon).", "r²SCAN relaxation of the glass in the DFT code, 6 runs (119 atoms): 146 to 546 s each on 16 vCPUs (Intel Xeon).", "levels of the glass in the DFT code, once with HSE06 and twice with dielectric-dependent PBE0, 6 runs (119 atoms): 312 to 539 s each on 16 vCPUs (Intel Xeon).", "melt and quench of the insulator on the channel with PET-MAD, 10 runs (300 atoms): 769 to 1,227 s each on 16 vCPUs (AMD EPYC, Intel Xeon).", "r²SCAN relaxation of the stack in the DFT code, 10 runs (390 atoms): 394 to 904 s each on 16 vCPUs (Intel Xeon)."]}